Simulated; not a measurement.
{"formula": "Y3InO6", "space_group": "Cmc2_1", "property": "phonon spectrum", "method": {"name": "harmonic phonons by finite displacements in r²SCAN", "program": "The DFT code for the forces and phonopy 4.13 for the interpolation, with our own scripts for the force constants and sums", "known_error": "In our tests of r²SCAN on insulators without moments, the highest optical frequency at Γ, without any longitudinal shift, was typically 1.3% from the measured one (91 crystals) and the entropy at 298 K 1.2% (62), with nine in ten within about 6 and 4%, but one soft polar mode was 30% too low."}, "notes": ["The force constants are from frozen waves at 6 distinct wavevectors, on a superlattice that is at least 11 Å across.", "The LO–TO splitting is from Born charges and ε∞ found by perturbation theory with r²SCAN.", "The optical frequencies at Γ are without the shift of the longitudinal modes.", "The sums over the modes are given whether or not the crystal survives to each temperature, and leave out anharmonicity and thermal expansion.", "An instability between the calculated wavevectors could be missed, as could a weak one to a uniform strain.", "The Debye temperature is that of a Debye spectrum with the same mean frequency, and can lie far from the usual one, which rests on the sound waves.", "The dispersion's lines are in the reciprocal axes of the conventional cell, and run from Γ up to the wave that doubles the primitive cell. A point with * is interpolated, which is least sure for the lowest branches, and can make a real mode imaginary. At ζ = 0 the longitudinal modes have their shift for that direction.", "Wavevectors q are in the reciprocal axes of the conventional cell. After ≡ comes the shortest equivalent one.", "The remaining notes are on the crystal's structure and ground state.", "The gap in r²SCAN is typically 20 to 30% too narrow, by our tests."], "structure": {"cell": {"a": 8.9, "b": 11.124, "c": 5.56}, "sites": [["Y", "4a", 0, 0.1009, 0], ["Y", "8b", 0.1969, 0.3927, 0.0539], ["In", "4a", 0, 0.3209, 0.5692], ["O", "4a", 0, 0.2806, 0.2146], ["O", "4a", 0, 0.4756, 0.7862], ["O", "8b", 0.1608, 0.0187, 0.2756], ["O", "8b", 0.1637, 0.2349, 0.7743]], "relaxed_in": "r²SCAN", "starting_structure": "a calculated one from the Alexandria database"}, "values": {"has_imaginary_modes": false, "highest_frequency_cm-1": 659, "optical_frequencies_at_gamma_cm-1": [49, 69, 112, 126, 137, 138, 141, 145, 151, 162, 165, 168, 174, 174, 188, 202, 224, 226, 233, 241, 243, 254, 277, 290, 292, 296, 298, 301, 318, 323, 339, 343, 349, 359, 365, 376, 377, 382, 396, 408, 410, 411, 419, 429, 453, 457, 496, 510, 514, 541, 553, 560, 563, 565, 605, 608, 617], "highest_longitudinal_frequency_at_gamma_cm-1": 659, "frequencies_at_zone_boundary_cm-1": {"q = (1/2, 1/2, 0)": [48, 66, 74, 75, 100, 106, 109, 127, 129, 140, 148, 154, 165, 169, 173, 176, 182, 194, 206, 217, 225, 239, 239, 251, 254, 274, 281, 282, 295, 307, 315, 333, 334, 335, 342, 359, 363, 368, 371, 376, 381, 388, 419, 419, 430, 433, 440, 474, 474, 506, 513, 527, 549, 555, 565, 568, 601, 607, 609, 624], "q = (1, 0, 0) ≡ (0, 1, 0)": [57, 73, 76, 87, 97, 105, 110, 111, 112, 128, 155, 158, 160, 171, 190, 191, 192, 204, 216, 225, 226, 230, 234, 238, 245, 246, 247, 260, 277, 302, 313, 329, 334, 341, 351, 355, 363, 367, 380, 386, 395, 399, 406, 424, 430, 431, 431, 473, 474, 506, 514, 546, 546, 556, 568, 576, 584, 598, 611, 636], "q = (1, 0, 1/2)": [70, 70, 105, 105, 125, 125, 134, 134, 140, 140, 142, 142, 156, 156, 165, 165, 208, 208, 217, 217, 226, 226, 243, 243, 245, 245, 275, 275, 291, 291, 331, 331, 338, 338, 358, 358, 373, 373, 396, 396, 405, 405, 423, 423, 423, 423, 467, 467, 485, 485, 514, 514, 544, 544, 551, 551, 590, 590, 626, 626], "q = (0, 0, 1/2)": [71, 71, 71, 71, 95, 95, 126, 126, 126, 126, 136, 136, 168, 168, 183, 183, 202, 202, 217, 217, 233, 233, 248, 248, 259, 259, 295, 295, 297, 297, 307, 307, 341, 341, 359, 359, 371, 371, 386, 386, 401, 401, 426, 426, 434, 434, 475, 475, 475, 475, 510, 510, 533, 533, 547, 547, 591, 591, 640, 640], "q = (1/2, 1/2, 1/2)": [74, 74, 92, 92, 120, 120, 130, 130, 139, 139, 143, 143, 160, 160, 180, 180, 199, 199, 208, 208, 230, 230, 245, 245, 270, 270, 291, 291, 300, 300, 319, 319, 339, 339, 351, 351, 373, 373, 381, 381, 395, 395, 424, 424, 435, 435, 471, 471, 488, 488, 504, 504, 533, 533, 565, 565, 586, 586, 629, 629]}, "dispersion_cm-1": {"(ζ, 0, 0)": {"ζ = 0": [0, 0, 0, 49, 69, 113, 126, 137, 138, 141, 145, 151, 162, 165, 168, 174, 176, 188, 202, 224, 226, 233, 243, 243, 266, 277, 290, 291, 296, 298, 318, 323, 339, 343, 349, 359, 365, 375, 376, 377, 396, 401, 410, 411, 419, 429, 450, 457, 496, 503, 510, 514, 541, 553, 563, 565, 605, 608, 617, 622], "ζ = 1/2*": [47, 51, 60, 87, 96, 111, 112, 123, 130, 142, 146, 153, 160, 173, 173, 185, 186, 194, 206, 211, 223, 230, 241, 253, 255, 270, 277, 286, 290, 306, 319, 332, 334, 339, 340, 350, 360, 369, 373, 375, 398, 403, 404, 405, 432, 437, 439, 471, 486, 505, 507, 530, 541, 556, 562, 572, 600, 606, 610, 628], "ζ = 1": [57, 73, 76, 87, 97, 105, 110, 111, 112, 128, 155, 158, 160, 171, 190, 191, 192, 204, 216, 225, 226, 230, 234, 238, 245, 246, 247, 260, 277, 302, 313, 329, 334, 341, 351, 355, 363, 367, 380, 386, 395, 399, 406, 424, 430, 431, 431, 473, 474, 506, 514, 546, 546, 556, 568, 576, 584, 598, 611, 636]}, "(0, ζ, 0)": {"ζ = 0": [0, 0, 0, 49, 69, 112, 126, 137, 138, 143, 145, 151, 164, 165, 168, 174, 174, 189, 202, 224, 232, 233, 241, 243, 254, 277, 290, 292, 296, 301, 319, 319, 339, 343, 349, 359, 365, 376, 377, 382, 396, 405, 408, 410, 411, 426, 453, 457, 469, 510, 512, 541, 553, 560, 563, 565, 579, 608, 617, 627], "ζ = 1/2*": [37, 44, 65, 72, 95, 101, 113, 127, 134, 140, 141, 152, 160, 161, 173, 184, 187, 199, 207, 223, 226, 235, 237, 241, 253, 267, 271, 276, 288, 301, 312, 325, 337, 338, 356, 357, 368, 371, 374, 384, 385, 393, 414, 417, 426, 431, 443, 463, 472, 507, 512, 541, 554, 558, 568, 569, 582, 602, 615, 632], "ζ = 1": [57, 73, 76, 87, 97, 105, 110, 111, 112, 128, 155, 158, 160, 171, 190, 191, 192, 204, 216, 225, 226, 230, 234, 238, 245, 246, 247, 260, 277, 302, 313, 329, 334, 341, 351, 355, 363, 367, 380, 386, 395, 399, 406, 424, 430, 431, 431, 473, 474, 506, 514, 546, 546, 556, 568, 576, 584, 598, 611, 636]}, "(0, 0, ζ)": {"ζ = 0": [0, 0, 0, 56, 69, 112, 126, 137, 138, 141, 145, 152, 162, 165, 168, 174, 182, 188, 202, 224, 226, 239, 241, 243, 254, 281, 290, 291, 296, 298, 301, 319, 323, 343, 349, 357, 365, 374, 376, 382, 395, 396, 408, 411, 419, 429, 453, 457, 496, 510, 514, 538, 542, 553, 560, 564, 565, 605, 617, 659], "ζ = 1/4*": [42, 43, 69, 69, 101, 111, 121, 123, 128, 137, 138, 140, 162, 165, 168, 180, 186, 192, 216, 222, 238, 238, 246, 253, 255, 274, 279, 295, 297, 297, 298, 321, 333, 345, 353, 355, 366, 379, 380, 385, 392, 410, 412, 413, 418, 434, 457, 462, 489, 502, 512, 523, 538, 544, 553, 557, 576, 602, 625, 654], "ζ = 1/2": [71, 71, 71, 71, 95, 95, 126, 126, 126, 126, 136, 136, 168, 168, 183, 183, 202, 202, 217, 217, 233, 233, 248, 248, 259, 259, 295, 295, 297, 297, 307, 307, 341, 341, 359, 359, 371, 371, 386, 386, 401, 401, 426, 426, 434, 434, 475, 475, 475, 475, 510, 510, 533, 533, 547, 547, 591, 591, 640, 640]}}, "density_of_states": {"bin_width_cm-1": 40, "percent_of_modes": [0, 4, 6, 10, 8, 8, 8, 7, 9, 9, 7, 4, 5, 5, 5, 4, 0]}, "mean_frequency_cm-1": 317, "mean_frequency_by_element_cm-1": {"Y": 192, "In": 166, "O": 405}, "debye_temperature_of_the_mean_frequency_K": 609, "widest_gap_cm-1": 0, "zero_point_energy_meV_per_atom": 59.0, "vibrational_free_energy_meV_per_atom": {"50 K": 59, "100 K": 57, "200 K": 47, "298 K": 30, "600 K": -62, "1000 K": -241}, "vibrational_entropy_J_per_K_mol_atoms": {"50 K": 1.3, "100 K": 5.1, "200 K": 13.7, "298 K": 21.0, "600 K": 36.4, "1000 K": 48.7}, "isochoric_heat_capacity_J_per_K_mol_atoms": {"50 K": 3.0, "100 K": 8.4, "200 K": 16.3, "298 K": 20.1, "600 K": 23.5, "1000 K": 24.4}, "isochoric_specific_heat_at_298_K_J_per_g_K": 0.421, "mean_on_site_force_constant_N_per_m": {"Y": 232, "In": 298, "O": 170}, "rms_displacement_along_one_axis_at_298_K_Å": {"Y": 0.067, "In": 0.081, "O": 0.081}, "rms_displacement_along_one_axis_at_0_K_Å": {"Y": 0.035, "In": 0.036, "O": 0.056}, "rms_displacement_by_axis_at_298_K_Å": {"Y": {"a": 0.066, "b": 0.07, "c": 0.065}, "In": {"a": 0.091, "b": 0.088, "c": 0.06}, "O": {"a": 0.084, "b": 0.081, "c": 0.078}}}, "ground_state": {"method": "r²SCAN", "program": "dft", "energy_above_hull_meV_per_atom": 57, "magnetic_order": "none"}, "notes_on_the_results": {"notes": ["The zone's boundary is listed only where a wave doubles the cell. The softest mode there has 61% of its kinetic energy on In, 23% on Y and 17% on O. O moves furthest.", "The spectrum has no gap wider than 6 cm⁻¹.", "The remaining notes are on the crystal's structure and ground state.", "Another structure of this formula, one built by analogy in space group R-3, lies 49 meV per atom below the crystal."]}, "run_times": {"this_property": ["r²SCAN single point (20 atoms, 64 k-points): 26 s on 4 vCPUs (AMD EPYC).", "r²SCAN single point, 145 runs: from 6 s (20 atoms, 64 k-points) to 28 s (40 atoms, 32 k-points) on 16 vCPUs (AMD EPYC), summing to 45 min.", "r²SCAN DFPT permittivity and Born charges with their ground state (20 atoms, 36 k-points, further k-points of its own for the field's response): 20 s on 16 vCPUs (AMD EPYC).", "phonopy, phonon spectrum and thermal properties from given force constants (20 atoms): 4 s on 4 vCPUs (AMD EPYC).", "phonopy, phonon density of states from given force constants (20 atoms): 2 s on 4 vCPUs (AMD EPYC).", "phonopy, phonon dispersion from given force constants (20 atoms): 1 s on 4 vCPUs (AMD EPYC).", "Together these used 12 vCPU-hours."]}}